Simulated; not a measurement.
{"formula": "La5Co3", "space_group": "P-1", "property": "magnetic moments under pressure", "method": {"name": "r²SCAN, from cells of slightly less and more volume with the shape and atoms relaxed, at 0 K", "program": "dft", "known_error": "In our tests of r²SCAN on three strongly magnetic metals, the net moment's fall with pressure was within 12% of the measured one in two of them, but three times too small in YFe₂, and in 29 crystals whose d ln m/d ln V was 1 or more, another meta-GGA found no magnetic order in half, and typically differed by a factor of two in the rest."}, "notes": ["The remaining notes are on the crystal's structure and ground state.", "r²SCAN puts the magnetic metals Cr, Fe and Co too low in energy beside many of their compounds, so one that has been made can seem unstable, most of all where that element is among its competing phases.", "r²SCAN can give a metal moments that are too large, or that the real one lacks, and can choose the wrong order."], "structure": {"cell": {"a": 6.61, "b": 7.228, "c": 9.457, "alpha": 85.9, "beta": 76.85, "gamma": 75.25}, "sites": [["La", "2i", 0.0188, 0.2973, 0.3318], ["La", "2i", 0.1212, 0.7953, 0.2526], ["La", "2i", 0.276, 0.4461, 0.9471], ["La", "2i", 0.3901, 0.9011, 0.8247], ["La", "2i", 0.4795, 0.2515, 0.5325], ["Co", "2i", 0.0344, 0.1391, 0.0247], ["Co", "2i", 0.1899, 0.9857, 0.5252], ["Co", "2i", 0.4121, 0.4545, 0.2405]], "relaxed_in": "r²SCAN", "starting_structure": "a calculated one from the Alexandria database"}, "values": {"log_moment_slope_with_log_volume": 2.16, "hydrostatic_bulk_modulus_GPa": 36.8}, "ground_state": {"method": "r²SCAN", "program": "dft", "energy_above_hull_meV_per_atom": 95, "magnetic_order": "antiferromagnetic"}, "notes_on_the_results": {"notes": ["With 2% less and more volume (steps of 0.02 in ln V), and the shape and atoms relaxed, in the same magnetic order, the pressure changes by +0.76 and −0.71 GPa, which is a bulk modulus of 36.8 GPa. Each 1% of volume changes a by 0.27%, b by 0.30% and c by 0.43%, and the angles too.", "The integral of the spin density's size, which is 0.37 μB per atom, changes by −4.27% when squeezed and by +4.37% when stretched, so d ln m/d ln V is 2.16."]}, "run_times": {"this_property": ["r²SCAN relaxation in a fixed cell, 11 runs (32 atoms, 120 k-points, spin-polarised): from 7.9 min (6 steps) to 23 min (7 steps) on 16 vCPUs, summing to 2.4 h."]}}